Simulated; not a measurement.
{"formula": "Cs3RbNa2Bi2", "space_group": "P3m1", "property": "electric field gradients and quadrupole couplings", "method": {"name": "r²SCAN+rVV10", "program": "dft", "known_error": "In our tests on 74 crystals, 83 quadrupole couplings of various elements lay typically 10% from the measured ones, and within 25% four times in five, though small ones can be far off."}, "notes": ["The gradients are for atoms at rest. Vzz is the tensor's principal value of largest size. A coupling is the size of eQVzz/h, for the isotope's tabulated quadrupole moment Q (Stone, IAEA, INDC(NDS)-0833, 2021, and for Bi arXiv:2503.19488). A site's number counts its element's sites in the structure's order. The gradients are calculated with harder PAW data than usual, which can change the gradients at elements other than Bi by about a tenth.", "Spin–orbit coupling is left out, which can move the gradients at and beside Bi. In our tests it moved some heavy elements' by next to nothing, and Bi's in Bi₂Se₃ by over half.", "The remaining notes are on the crystal's structure and ground state.", "Without spin–orbit coupling, the gap in r²SCAN+rVV10 of a compound of Pb, Bi or Po can be far wider than the real one, as it is in PbTe and Bi₂Te₃.", "With spin–orbit coupling a gap in r²SCAN+rVV10 is usually too narrow, so it needn't be nearer the real one than the gap without."], "values": {"sites": {"Cs1": {"Vzz_1e21_V_per_m2": -2.77, "asymmetry": 0.0, "isotope": "133Cs", "quadrupole_coupling_size_MHz": 0.23, "highest_NQR_line_MHz": 0.049}, "Cs2": {"Vzz_1e21_V_per_m2": -2.18, "asymmetry": 0.0, "isotope": "133Cs", "quadrupole_coupling_size_MHz": 0.181, "highest_NQR_line_MHz": 0.039}, "Cs3": {"Vzz_1e21_V_per_m2": -2.5, "asymmetry": 0.0, "isotope": "133Cs", "quadrupole_coupling_size_MHz": 0.207, "highest_NQR_line_MHz": 0.044}, "Rb": {"Vzz_1e21_V_per_m2": -0.74, "asymmetry": 0.0, "isotope": "87Rb", "quadrupole_coupling_size_MHz": 2.4, "highest_NQR_line_MHz": 1.2}, "Na1": {"Vzz_1e21_V_per_m2": 1.67, "asymmetry": 0.0, "isotope": "23Na", "quadrupole_coupling_size_MHz": 4.19, "highest_NQR_line_MHz": 2.09}, "Na2": {"Vzz_1e21_V_per_m2": 1.62, "asymmetry": 0.0, "isotope": "23Na", "quadrupole_coupling_size_MHz": 4.06, "highest_NQR_line_MHz": 2.03}, "Bi1": {"Vzz_1e21_V_per_m2": -9.3, "asymmetry": 0.0, "Vzz_axis": "along c", "isotope": "209Bi", "quadrupole_coupling_size_MHz": 94.9, "highest_NQR_line_MHz": 15.8}, "Bi2": {"Vzz_1e21_V_per_m2": -3.92, "asymmetry": 0.0, "Vzz_axis": "along c", "isotope": "209Bi", "quadrupole_coupling_size_MHz": 40.0, "highest_NQR_line_MHz": 6.67}}}, "structure": {"cell": {"a": 5.843, "c": 12.327}, "sites": [["Cs", "1a", 0, 0, 0], ["Cs", "1a", 0, 0, 0.3302], ["Cs", "1b", "1/3", "2/3", 0.5036], ["Rb", "1b", "1/3", "2/3", 0.83], ["Na", "1c", "2/3", "1/3", 0.1626], ["Na", "1c", "2/3", "1/3", 0.6757], ["Bi", "1a", 0, 0, 0.6718], ["Bi", "1b", "1/3", "2/3", 0.1631]], "relaxed_in": "r²SCAN+rVV10", "starting_structure": "a calculated one from the Open Quantum Materials Database"}, "ground_state": {"method": "r²SCAN+rVV10", "program": "dft", "energy_above_hull_meV_per_atom": 5, "magnetic_order": "none"}, "notes_on_the_results": {"notes": ["By Löwdin's projections, Bi1's p orbital along the axis of Vzz holds 1.42 electrons, and the two across it 1.43 each on average; Bi2's p orbital along the axis of Vzz holds 1.38 electrons, and the two across it 1.36 each on average. These counts move charge from anions to cations, so they compare only between sites with like neighbours, and to about 0.03 electron. In our tests an imbalance of under 0.2 electron followed the gradient poorly."]}, "run_times": {"this_property": ["r²SCAN+rVV10 single point with electric field gradients (8 atoms, 144 k-points, 800 eV cutoff): 2.0 min on 4 vCPUs (Intel Xeon).", "r²SCAN+rVV10 single point (8 atoms, 144 k-points): 19 s on 4 vCPUs (AMD EPYC).", "Together these used 9.2 vCPU-minutes."]}}